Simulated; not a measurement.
{"formula": "Ir2CuSn4", "space_group": "R-3m", "property": "Bader charges", "method": {"name": "r²SCAN, with Bader's analysis of the density", "program": "our DFT code", "known_error": "In our tests on over 100 crystals, our DFT code's and VASP's mean charges of an element differed by 0.01 e in the median, and by about 0.3 e at most, in perchlorates, where our DFT code's match a calculation with all the electrons."}, "notes": ["Sites are numbered by element in the order of the structure's list, and are given only where an element's atoms differ by 0.05 e or more.", "A Bader charge is not an oxidation state: in a salt it's usually smaller, and in an alloy it also counts how the atoms share the space.", "Our own script averages the atoms' charges, and gives any maximum of the density on a bond between two like atoms of a non-metal or metalloid to those atoms.", "Electrons between the atoms, as in an electride, count as an atom's unless the density has a maximum there.", "The values leave out spin–orbit coupling."], "structure": {"cell": {"a": 4.247, "c": 27.265}, "sites": [["Ir", "6c", 0, 0, 0.0953], ["Cu", "3a", 0, 0, 0], ["Sn", "6c", 0, 0, 0.1996], ["Sn", "6c", 0, 0, 0.3828]], "relaxed_in": "r²SCAN", "starting_structure": "a calculated one from the Alexandria database"}, "values": {"mean_charges_e": {"Ir": -1.29, "Cu": -0.06, "Sn": 0.66}, "charges_of_unlike_sites_e": {"Sn1": 0.74, "Sn2": 0.57}, "mean_basin_volumes_Å3": {"Ir": 23.3, "Cu": 14.7, "Sn": 20.2}}, "ground_state": {"method": "r²SCAN", "program": "our DFT code", "energy_above_hull_meV_per_atom": 64, "magnetic_order": "none"}, "run_times": {"this_property": ["Our DFT code, r²SCAN single point with Bader charges (7 atoms, 722 k-points): 25 s on 4 vCPUs (AMD EPYC)."]}}